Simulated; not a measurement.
{"formula": "MgMnAsO6", "space_group": "P-31c", "property": "relaxed structure and formation energy", "method": {"name": "r²SCAN+U (U = 1.7 eV on Mn)", "program": "dft", "known_error": "On oxides and halides with a U in our tests, it missed measured formation enthalpies by 0.03 eV per atom and volumes by 1% on average. Its competing phases and elements may have used any of our builds. Put on one zero, their energies agreed within 0.13 meV per atom in nine of ten, but about one magnetic run in fifty ended in another state."}, "notes": ["A learned potential took the relaxation's first steps, and DFT finished it. No distortion of lower symmetry was looked for, except any that an order of spins or orbitals brings, so the crystal may be unstable against one.", "The hull is built from a list of measured and predicted phases of these elements, in the same method. Most of those were relaxed by a learned potential and then loosely by DFT, which in a few left the potential's cell as it was.", "The energies of the metals with a U, and of O₂, F₂ and Cl₂, each have a shift that is fitted to measured formation enthalpies.", "The states at the Fermi level are averaged over about 0.1 eV.", "The formation energy is relative to hcp Mg, Mn's fitted energy, black As (not its usual form) and O₂'s fitted energy.", "Our list of phases has no other structure of this formula, so none was compared.", "r²SCAN+U can choose the wrong magnetic order, or give one to a crystal that really has none."], "caution": "Some of these results are doubtful; see the notes after them.", "structure": {"cell": {"a": 4.84, "c": 8.797}, "sites": [["Mg", "2b", 0, 0, 0], ["Mn", "2c", "1/3", "2/3", 0.25], ["As", "2d", "2/3", "1/3", 0.25], ["O", "12i", 0.0092, 0.3625, 0.6361]], "relaxed_in": "r²SCAN+U (U = 1.7 eV on Mn)", "before_relaxation": {"source": "a calculated one from the Alexandria database", "space_group": "P-31c", "cell": {"a": 4.927, "c": 8.906}, "sites": [["Mg", "2b", 0, 0, 0], ["Mn", "2c", "1/3", "2/3", 0.25], ["As", "2d", "2/3", "1/3", 0.25], ["O", "12i", 0.0099, 0.362, 0.6356]]}}, "values": {"formation_energy_eV_per_atom": -1.821, "energy_above_hull_meV_per_atom": 100, "band_gap_eV": 0.0, "states_at_fermi_level_per_eV_per_atom": 0.37, "unenhanced_sommerfeld_coefficient_mJ_per_K2_per_mol_of_atoms": 0.86, "density_g_per_cm3": 4.66, "volume_Å3_per_atom": 9.91, "magnetic_order": "ferromagnetic", "kind_of_order_is_decided_in_this_method": true, "net_moment_μB_per_formula_unit": 2.0, "dimensions_of_bonding": 3, "is_polar": false, "nearest_neighbours_Å": {"As–O": 1.82, "Mn–O": 1.88, "Mg–O": 2.11}, "neighbours": {"Mg": "6 O at 2.11 Å [MgO₆ octahedron]", "Mn": "6 O at 1.88 Å [MnO₆ octahedron, angles 81 to 94°]", "As": "6 O at 1.82 Å [AsO₆ octahedron, angles 84 to 93°]", "O": "1 As at 1.82 Å, 1 Mn at 1.88 Å and 1 Mg at 2.11 Å"}, "shortest_distances_of_other_pairs_Å": {"Mg–Mn": 3.56}, "lowest_mixture_of_other_formulas": [{"formula": "Mg2As2O7", "space_group": "C2/m", "share_of_atoms": 0.611, "formation_energy_eV_per_atom": -2.141, "structure_is_from": "the Materials Project"}, {"formula": "MnO2", "space_group": "P4_2/mnm", "share_of_atoms": 0.333, "formation_energy_eV_per_atom": -1.836, "structure_is_from": "the Materials Project"}, {"formula": "O2", "share_of_atoms": 0.056}], "energy_above_that_mixture_meV_per_atom": 100}, "notes_on_the_results": {"notes": ["Through its 6 O, Mg shares corners with 6 Mn and 6 As. Through its 6 O, Mn shares edges with 3 As, and corners with 6 Mg. Through its 6 O, As shares edges with 3 Mn, and corners with 6 Mg.", "Occupations of the d shells' natural orbitals, out of 1 for each spin, with U = 1.7 eV on Mn: Mn, majority 0.97 × 2, 0.96, 0.50 × 2 and minority 0.34 × 2, 0.13 × 2, 0.12.", "The electrons with a U may settle in several states, and this is the lowest that a search found in this cell.", "The crystal comes out as a metal with its U, which suits insulators: a U favours moments, and an order of charges or orbitals that would open a gap can be missed."]}, "run_times": {"relaxation_and_ground_state": ["The learned potential PET-OMat, first guess at the structure, which DFT may not use (18 atoms): 9 s on 4 vCPUs (AMD EPYC).", "r²SCAN+U single point, 20 runs (18 atoms): from 7 s (48 k-points, spin-polarised, light settings) to 35 s (75 k-points, spin-polarised) on 4 vCPUs (AMD EPYC), summing to 5.7 min.", "r²SCAN+U single point, 9 runs (spin-polarised): from 14 s (18 atoms, 600 k-points) to 43 s (36 atoms, 72 k-points, light settings) on 16 vCPUs, summing to 3.2 min.", "r²SCAN+U search for the lowest filling of the orbitals, 2 runs (18 atoms, 18 k-points, spin-polarised, light settings): 10 s each on 4 vCPUs (AMD EPYC).", "r²SCAN+U relaxation, 2 runs (spin-polarised): 21 s (18 atoms, 320 k-points, 7 steps) and 46 s (36 atoms, 147 k-points, 6 steps) on 16 vCPUs (AMD EPYC).", "r²SCAN+U single point with band energies, 2 runs (18 atoms, 600 k-points, spin-polarised): 23 s (bands at 15 k-points) and 26 s (bands at 168 k-points) on 16 vCPUs (AMD EPYC).", "Together these used 1.8 vCPU-hours."]}}